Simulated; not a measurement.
{"formula": "NaDyNiWO6", "space_group": "P2_1", "property": "magnetic ground state among collinear orders", "method": {"name": "r²SCAN+U (U = 2.4 eV on Ni and 3 eV on W)", "program": "our DFT code", "known_error": "On oxides and halides with a U in our tests, it told rightly whether a magnet has a net moment or is an antiferromagnet in 158 of 184, missed measured ordered moments by 0.3 μB on average, and gave an order to 10 of 11 that really have none. Its competing phases and elements may have used one too. Put on one zero, their energies agreed within 0.13 meV per atom in nine of ten, but about one magnetic run in fifty ended in another state."}, "notes": ["The moments are spins alone, and a site's is that within a sphere whose radius is about 0.4 of its atom's shortest bond.", "A label such as O3 counts that element's sites, in the structure's order.", "The values with spin–orbit coupling rest on a further run, with no atom moved and the spins started along c. All the others leave it out. That run, and the one without it on the same k-points, are VASP's in r²SCAN+U, since our DFT code can't add it with our PAW files that hold 4f electrons in the core. VASP's hold them there too.", "Dy is calculated as trivalent, with its 4f electrons held in the core, so their moment and levels are left out. Its PAW file is pslibrary's, regenerated with an added f projector that was set by agreement with VASP.", "In our tests on oxides of divalent Mn or Ni, the gap in r²SCAN with a U was mostly too narrow, by up to 1.8 eV.", "With spin–orbit coupling a gap in r²SCAN+U is usually too narrow, so it needn't be nearer the real one than the gap without.", "The ground state's values with spin–orbit coupling are our DFT code's without it, plus the changes that VASP finds in r²SCAN+U, since our DFT code can't add it with our PAW files that hold 4f electrons in the core."], "caution": "Some of these results are doubtful; see the notes after them.", "values": {"magnetic_order_without_4f_moments": "antiferromagnetic", "kind_of_order_is_decided_in_this_method": true, "net_moment_without_4f_moments_μB_per_formula_unit": 0.0, "site_moments_without_4f_moments_μB": {"Ni": [1.7, -1.7], "O3": [0.04, -0.04]}, "with_spin_orbit": {"sizes_of_spin_moments_without_4f_moments_μB": {"Ni": 1.71}}, "without_it_on_the_same_k_points": {"sizes_of_spin_moments_without_4f_moments_μB": {"Ni": 1.72}}, "list_of_orders": [{"order": "the ground state's order (spins opposed in all of the Ni–Ni pairs at 5.31 Å, half at 5.44 Å and none at 5.50 Å)", "energy_meV_per_magnetic_atom": -4.9}, {"order": "spins opposed in none of the Ni–Ni pairs at 5.31 Å, half at 5.44 Å and none at 5.50 Å", "energy_meV_per_magnetic_atom": -2.9}, {"order": "spins opposed in none of the Ni–Ni pairs at 5.31 Å, half at 5.44 Å and all at 5.50 Å", "energy_meV_per_magnetic_atom": -2.7}, {"order": "spins opposed in all of the Ni–Ni pairs at 5.31 Å, half at 5.44 Å and all at 5.50 Å", "energy_meV_per_magnetic_atom": -1.2}, {"order": "parallel spins", "energy_meV_per_magnetic_atom": 0}]}, "structure": {"cell": {"a": 5.314, "b": 5.496, "c": 7.741, "beta": 90.12}, "sites": [["Na", "2a", 0.2459, 0, 0.0015], ["Dy", "2a", 0.2653, 0.1027, 0.5007], ["Ni", "2a", 0.25, 0.5434, 0.7502], ["W", "2a", 0.2395, 0.5385, 0.2342], ["O", "2a", 0.0544, 0.2189, 0.7792], ["O", "2a", 0.0746, 0.2384, 0.2166], ["O", "2a", 0.1454, 0.5049, 0.4953], ["O", "2a", 0.3293, 0.568, 0.0092], ["O", "2a", 0.4401, 0.8175, 0.3139], ["O", "2a", 0.466, 0.8428, 0.687]], "relaxed_in": "r²SCAN+U (U = 2.4 eV on Ni and 3 eV on W)", "starting_structure": "a calculated one from the Open Quantum Materials Database"}, "ground_state": {"method": "r²SCAN+U", "program": "our DFT code", "energy_above_hull_meV_per_atom": 2}, "notes_on_the_results": {"notes": ["By their coarse meshes of k-points, the list's energies can be several meV off.", "Spins are opposed in all of the Ni–Ni pairs at 5.31 Å and in half at 5.44 Å. The spins form alternating (101) layers, 4.4 Å apart.", "This is the lowest state found from 11 collinear starts. The list's distances and energies, per Ni, are from rougher runs with fewer k-points, on the structure relaxed from parallel spins. With the full k-points, and relaxed only where that promised a gain, this state lies 4.9 meV per Ni below parallel spins. Relaxing this order promised next to no gain, so its structure is the one to which the parallel start relaxed. The list leaves out further states, from −0.6 up.", "The ground state's band edges weren't searched for again with spin–orbit coupling, so its gap with that may be too wide."]}}